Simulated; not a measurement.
{"material": "amorphous SiO₂/largely crystalline HfO₂ with an oxide layer of 75% Mo and 25% Gd", "family": "dipole layers between amorphous silica and largely crystalline hafnia", "design": {"dopant": "Mo", "codopant": "Gd", "share": 25}, "added_cations_1e14_per_cm2": {"Gd": 1.81, "Mo": 5.44}, "method": "Learned potentials made this structure. NEP89 quenched the two films, and PET-MAD relaxed them, and then, with every mass set to 25 u, melted the middle of the stack at 5000 K, held it at 3200 K for 4.5 ps, cooled it to 1400 K in 9 ps and then to 100 K, and relaxed it. r²SCAN in VASP at 420 eV (PAW, Γ point, dipole correction) then relaxed it for up to 12 steps, towards 0.12 eV/Å. Atoms tagged 0 stayed where the potentials put them, and those tagged 2 moved as one body. A threshold shift is the vacuum step of a blank, which is the same stack with a layer of HfO₂, less this stack's. The learned potential is poor for open 4f shells, so it melted Y in place of Gd, and only the DFT relaxation tells the two apart. There Gd is trivalent, with its 4f electrons held in the core, so their levels are left out of the gap. Our DFT code has no PAW file of Eu, Gd or Yb with 4f in the core, so VASP calculated these cells. The undoped ones are our DFT code's.", "check_against_measurements": "This method missed its check: for six elements, differences between mean shifts were 0.32 V off, where 0.25 was allowed and predicting no change gives 0.44. That supports a large change's direction, and not its size. The other quantities are unchecked. Measured with Gd alone, in other stacks: about −0.35 V from a cap of unknown dose, though +0.11 V without the gate's silicon overlayer (Caraveo-Frescas et al., Applied Physics Letters, 2012). No measured shift was compared for Mo.", "limits": "There is no silicon channel, gate metal or fixed charge, and the layer was put at the interface by hand. The potentials have no explicit long-range electrostatics. PET-MAD's energies favour large dipoles more than r²SCAN's do, so it probably exaggerates differences between layers. The slab's free faces can set its gap. The melt's height is fixed by an assumed volume for each oxide, which the added thickness mostly repeats.", "note": "This is one small glass. Its step scatters from glass to glass by 0.6 to 1.2 V, depending on the layer, so only the mean of many is a prediction. A state's shares are of its weight inside VASP's PAW spheres, and another division would give other shares.", "zero_of_the_shifts": "The blank only adds HfO₂ to HfO₂, which should shift nothing, yet its vacuum step lies 0.26 ± 0.05 V from that of the stack with no layer, for an unknown cause. So the zero of these shifts is unsure by about that much, and those from the blank were mostly more negative than the measured ones.", "threshold_shift_of_all_cells_V": {"mean": -0.372, "standard_error": 0.076, "cells": 127, "mean_from_the_stack_with_no_layer": -0.111}, "r2SCAN": {"vacuum_step_hafnia_less_silica_eV": -1.322, "slab_gap_eV": 1.881, "highest_filled_state_shares": {"O": 0.93, "Si": 0.0, "Hf": 0.07, "Gd": 0.0, "Mo": 0.0}, "lowest_empty_state_shares": {"O": 0.23, "Si": 0.0, "Hf": 0.06, "Gd": 0.01, "Mo": 0.7}, "threshold_shift_V": -0.322, "largest_force_left_eV_per_angstrom": 0.223, "dopants": {"Gd": {"effective_coordination_number": 6.46, "oxygen_bond_angstrom": 2.366, "share_of_its_oxygens_on_Si": 0.07, "share_of_its_oxygens_on_Hf": 0.73}, "Mo": {"effective_coordination_number": 4.26, "oxygen_bond_angstrom": 1.811, "share_of_its_oxygens_on_Si": 0.11, "share_of_its_oxygens_on_Hf": 0.56}}, "Si_O_Si_bridges": 46, "oxygens_on_one_Si": 4, "O_O_bonds": 0}, "structure_from_the_learned_potentials": {"cell_angstrom": [10.5, 10.5, 31.0], "elements": "O O O O O O Si Si Si O O O Si O Si Si Si Si O O O O O Si O O O Si O O Si O O O Si O O O Si O O Si O O O O O Si Si O Si O O O O O Si O O Si O Si O Si Si Si O O Si O O O O Hf Hf O Hf Hf O O Hf O O O Hf O O O O O O O Hf O Hf O O O O O Hf Hf O O O Hf Hf Hf O Hf O Hf O O O Hf O Hf O O O O O Hf O O O O O Hf O O Hf O Hf O O O Hf O O Hf Hf O O O O O Gd O O Mo O O O O O O O O O O O O Mo Mo O Mo O Mo O Gd Mo", "tags": "11001100000011010001100001110101101101101100000100001011100001010101011112222112122221212122212121222122211211112112121221211112221211111111221211111111111111111111111111111", "positions_angstrom": [[3.674, 4.663, 13.107], [2.99, 5.357, 10.731], [2.245, 6.961, 6.223], [9.739, 0.756, 5.437], [0.526, 1.122, 11.317], [6.806, 10.259, 10.647], [4.377, 3.445, 7.005], [8.325, 4.834, 6.785], [2.793, 5.748, 7.152], [3.972, 4.904, 6.372], [1.731, 2.239, 9.075], [9.006, 8.667, 5.764], [3.811, 1.524, 11.605], [3.52, 0.949, 13.106], [6.05, 4.673, 9.013], [7.708, 0.347, 11.902], [5.438, 9.182, 6.841], [8.047, 7.608, 6.562], [8.058, 1.578, 7.208], [0.911, 4.804, 12.308], [3.527, 7.879, 10.832], [2.16, 9.079, 7.974], [0.265, 2.458, 7.013], [9.608, 6.411, 8.796], [4.755, 3.789, 8.565], [7.013, 3.976, 10.134], [3.741, 8.723, 13.401], [0.22, 10.062, 11.484], [3.973, 8.956, 6.166], [7.092, 8.008, 14.273], [6.451, 1.424, 7.085], [4.994, 2.611, 11.751], [4.79, 2.808, 14.386], [10.213, 9.863, 7.644], [10.13, 4.724, 11.303], [0.066, 3.498, 10.354], [1.187, 9.284, 5.566], [5.432, 6.013, 9.779], [2.442, 5.332, 12.251], [9.506, 5.06, 7.898], [9.719, 6.0, 10.365], [4.98, 3.651, 13.011], [5.422, 9.258, 8.484], [1.712, 4.614, 7.624], [3.032, 2.526, 6.891], [6.487, 8.022, 6.435], [5.645, 2.652, 6.373], [3.869, 6.494, 9.97], [9.346, 2.083, 6.347], [3.34, 6.514, 8.464], [2.411, 8.58, 6.438], [6.914, 4.845, 7.632], [7.792, 1.97, 11.72], [8.411, 7.38, 8.171], [0.342, 9.402, 10.049], [7.031, 0.017, 13.327], [1.181, 2.361, 10.557], [0.404, 7.352, 8.567], [8.251, 6.157, 5.848], [1.647, 2.975, 7.646], [6.047, 0.08, 6.282], [2.724, 8.235, 12.252], [5.942, 1.275, 8.618], [7.463, 3.57, 11.66], [10.173, 9.781, 6.023], [5.594, 0.008, 9.583], [8.738, 3.546, 5.864], [4.249, 0.422, 10.479], [0.667, 8.96, 8.588], [6.447, 4.247, 12.769], [6.121, 5.196, 15.526], [2.569, 2.546, 11.351], [8.82, 4.329, 12.113], [2.06, 4.46, 24.031], [9.057, 4.453, 24.037], [0.308, 0.318, 23.739], [0.313, 7.043, 25.132], [8.772, 0.315, 20.211], [7.732, 2.724, 15.715], [7.311, 5.568, 23.752], [3.65, 9.053, 15.301], [7.311, 0.319, 23.746], [5.562, 5.899, 25.563], [0.292, 3.04, 23.548], [3.809, 1.79, 25.132], [7.287, 4.393, 19.926], [2.058, 0.65, 25.549], [7.328, 9.484, 19.768], [5.557, 3.088, 25.516], [0.703, 6.704, 20.19], [2.068, 8.343, 25.495], [3.827, 8.292, 23.544], [0.304, 1.791, 25.131], [2.17, 6.052, 17.908], [3.818, 7.045, 25.132], [2.211, 6.817, 12.826], [9.064, 8.34, 25.509], [10.138, 7.218, 17.789], [2.064, 5.903, 25.555], [2.052, 3.09, 25.498], [5.563, 9.705, 24.028], [5.972, 7.833, 18.019], [9.06, 0.645, 25.557], [3.812, 0.319, 23.737], [5.568, 8.341, 25.507], [7.285, 8.091, 21.368], [3.793, 2.452, 18.123], [5.563, 4.454, 24.04], [1.881, 7.968, 15.942], [7.398, 3.168, 21.461], [2.009, 8.975, 21.751], [5.516, 5.456, 20.256], [5.554, 0.645, 25.555], [8.922, 9.522, 21.914], [3.684, 0.014, 20.736], [7.307, 1.791, 25.139], [9.247, 1.935, 21.326], [9.059, 9.704, 24.03], [8.754, 10.402, 15.326], [9.066, 5.898, 25.561], [3.817, 3.04, 23.551], [0.182, 1.829, 16.217], [3.815, 5.567, 23.747], [2.12, 5.255, 19.964], [2.157, 1.444, 18.605], [5.656, 4.158, 21.86], [2.778, 0.39, 15.64], [9.05, 3.088, 25.515], [7.305, 3.038, 23.554], [2.061, 9.709, 24.024], [9.187, 4.257, 21.912], [0.309, 5.566, 23.746], [3.976, 8.314, 21.39], [1.23, 1.647, 21.187], [5.537, 0.09, 19.984], [0.297, 3.945, 19.804], [7.11, 6.936, 19.529], [6.903, 1.428, 20.615], [1.904, 0.046, 19.89], [5.665, 9.483, 21.905], [0.307, 8.29, 23.546], [7.315, 7.045, 25.138], [0.095, 8.192, 21.429], [7.317, 8.289, 23.549], [2.172, 8.791, 18.739], [3.198, 3.124, 16.329], [3.673, 4.016, 19.406], [5.359, 10.09, 15.341], [4.166, 5.38, 16.538], [1.43, 9.266, 12.266], [0.34, 9.727, 17.147], [7.055, 9.518, 14.991], [9.167, 10.056, 11.956], [7.167, 8.876, 16.795], [5.656, 6.932, 21.655], [4.544, 7.657, 16.443], [8.955, 6.99, 21.371], [0.014, 9.729, 20.033], [3.497, 6.456, 20.642], [8.308, 4.897, 17.466], [1.736, 4.334, 21.837], [4.994, 0.926, 18.331], [8.952, 0.996, 18.322], [5.599, 3.481, 17.515], [0.295, 3.124, 21.436], [1.309, 7.679, 17.61], [4.879, 8.648, 19.446], [7.042, 4.036, 16.551], [1.714, 2.624, 14.125], [9.758, 0.523, 16.732], [5.188, 5.978, 18.276], [9.039, 5.733, 19.445], [3.1, 1.934, 14.737]]}, "structure_after_r2SCAN": {"cell_angstrom": [10.5, 10.5, 31.0], "elements": "O O O O O O Si Si Si O O O Si O Si Si Si Si O O O O O Si O O O Si O O Si O O O Si O O O Si O O Si O O O O O Si Si O Si O O O O O Si O O Si O Si O Si Si Si O O Si O O O O Hf Hf O Hf Hf O O Hf O O O Hf O O O O O O O Hf O Hf O O O O O Hf Hf O O O Hf Hf Hf O Hf O Hf O O O Hf O Hf O O O O O Hf O O O O O Hf O O Hf O Hf O O O Hf O O Hf Hf O O O O O Gd O O Mo O O O O O O O O O O O O Mo Mo O Mo O Mo O Gd Mo", "tags": "11001100000011010001100001110101101101101100000100001011100001010101011112222112122221212122212121222122211211112112121221211112221211111111221211111111111111111111111111111", "positions_angstrom": [[3.632, 4.834, 13.103], [2.943, 5.38, 10.72], [2.245, 6.961, 6.223], [9.739, 0.756, 5.437], [0.32, 1.164, 11.198], [6.784, 10.234, 10.661], [4.377, 3.445, 7.005], [8.325, 4.834, 6.785], [2.793, 5.748, 7.152], [3.972, 4.904, 6.372], [1.731, 2.239, 9.075], [9.006, 8.667, 5.764], [3.814, 1.531, 11.578], [3.745, 0.912, 13.09], [6.05, 4.673, 9.013], [7.678, 0.304, 11.931], [5.438, 9.182, 6.841], [8.047, 7.608, 6.562], [8.058, 1.578, 7.208], [0.869, 4.812, 12.334], [3.534, 7.902, 10.8], [2.16, 9.079, 7.974], [0.265, 2.458, 7.013], [9.608, 6.411, 8.796], [4.755, 3.789, 8.565], [7.013, 3.953, 10.12], [3.759, 8.643, 13.371], [0.186, 10.093, 11.459], [3.973, 8.956, 6.166], [7.164, 7.789, 13.98], [6.451, 1.424, 7.085], [4.872, 2.75, 11.666], [4.674, 3.0, 14.376], [10.213, 9.863, 7.644], [10.098, 4.742, 11.307], [0.101, 3.58, 10.315], [1.187, 9.284, 5.566], [5.422, 5.998, 9.797], [2.361, 5.425, 12.23], [9.506, 5.06, 7.898], [9.678, 6.018, 10.376], [4.893, 3.751, 12.95], [5.422, 9.258, 8.484], [1.712, 4.614, 7.624], [3.032, 2.526, 6.891], [6.487, 8.022, 6.435], [5.645, 2.652, 6.373], [3.864, 6.501, 9.966], [9.346, 2.083, 6.347], [3.34, 6.514, 8.464], [2.411, 8.58, 6.438], [6.914, 4.845, 7.632], [7.68, 1.936, 11.769], [8.411, 7.38, 8.171], [0.349, 9.364, 10.061], [7.048, -0.092, 13.36], [1.124, 2.363, 10.533], [0.404, 7.352, 8.567], [8.251, 6.157, 5.848], [1.647, 2.975, 7.646], [6.047, 0.08, 6.282], [2.71, 8.306, 12.194], [5.942, 1.275, 8.618], [7.42, 3.547, 11.658], [10.173, 9.781, 6.023], [5.598, 0.004, 9.576], [8.738, 3.546, 5.864], [4.254, 0.441, 10.456], [0.667, 8.96, 8.588], [6.39, 4.283, 12.72], [6.521, 5.083, 15.467], [2.462, 2.417, 11.427], [8.802, 4.264, 12.096], [2.314, 3.918, 23.807], [9.311, 3.912, 23.813], [0.562, -0.223, 23.516], [0.567, 6.502, 24.909], [9.025, -0.225, 20.074], [7.958, 2.555, 15.169], [7.565, 5.027, 23.528], [3.766, 8.727, 15.291], [7.565, -0.222, 23.522], [5.816, 5.358, 25.34], [0.546, 2.499, 23.324], [4.063, 1.249, 24.908], [7.479, 3.798, 19.679], [2.312, 0.109, 25.326], [7.604, 8.949, 19.586], [5.811, 2.546, 25.293], [1.011, 6.173, 20.041], [2.322, 7.802, 25.272], [4.081, 7.751, 23.32], [0.558, 1.25, 24.908], [2.419, 5.492, 17.757], [4.072, 6.504, 24.908], [2.04, 6.928, 12.698], [9.318, 7.799, 25.286], [10.38, 6.714, 17.692], [2.318, 5.362, 25.332], [2.306, 2.548, 25.274], [5.817, 9.164, 23.804], [6.193, 7.267, 17.793], [9.314, 0.104, 25.333], [4.067, -0.222, 23.514], [5.822, 7.8, 25.283], [7.523, 7.543, 21.154], [4.137, 2.015, 18.019], [5.817, 3.913, 23.816], [2.084, 7.446, 15.806], [7.64, 2.638, 21.252], [2.261, 8.467, 21.555], [5.752, 4.92, 20.039], [5.809, 0.104, 25.331], [9.179, 8.986, 21.72], [3.966, -0.582, 20.521], [7.561, 1.25, 24.915], [9.521, 1.419, 21.136], [9.313, 9.163, 23.806], [8.9, 10.034, 15.223], [9.32, 5.356, 25.337], [4.071, 2.499, 23.327], [0.413, 1.362, 16.15], [4.069, 5.026, 23.523], [2.401, 4.737, 19.796], [2.546, 0.936, 18.465], [5.937, 3.654, 21.669], [2.917, 0.077, 15.528], [9.305, 2.547, 25.291], [7.559, 2.497, 23.33], [2.315, 9.168, 23.8], [9.427, 3.751, 21.657], [0.564, 5.024, 23.522], [4.234, 7.792, 21.18], [1.516, 1.123, 20.971], [5.826, -0.46, 19.795], [0.614, 3.389, 19.587], [7.341, 6.375, 19.325], [7.173, 0.854, 20.515], [2.186, -0.464, 19.715], [5.937, 8.94, 21.696], [0.561, 7.749, 23.323], [7.57, 6.504, 24.915], [0.362, 7.685, 21.221], [7.571, 7.748, 23.325], [2.433, 8.279, 18.566], [3.259, 2.737, 16.36], [4.032, 3.509, 19.347], [5.483, 9.725, 15.37], [4.39, 4.9, 16.203], [1.5, 9.438, 12.226], [0.586, 9.23, 16.983], [7.167, 9.202, 14.885], [9.144, 10.02, 11.958], [7.363, 8.379, 16.596], [5.895, 6.407, 21.436], [4.713, 7.256, 16.299], [9.22, 6.501, 21.147], [0.285, 9.238, 19.86], [3.744, 5.963, 20.432], [8.656, 4.3, 17.29], [2.001, 3.81, 21.644], [5.384, 0.544, 18.217], [9.19, 0.49, 18.201], [5.806, 3.022, 17.077], [0.559, 2.592, 21.224], [1.563, 7.121, 17.483], [5.166, 8.124, 19.226], [7.326, 3.692, 16.271], [1.738, 2.36, 14.114], [9.991, 0.031, 16.615], [5.385, 5.443, 18.056], [9.296, 5.152, 19.299], [3.142, 1.707, 14.731]]}, "run_times": ["melt and quench of 2 cells with the learned potential PET-MAD, 64 runs (173 atoms): 2,677 to 6,083 s each on 4 vCPUs (AMD EPYC, Intel Xeon).", "r²SCAN relaxation in VASP, 128 runs (173 atoms): 1,698 to 10,120 s each on 16 vCPUs (AMD EPYC, Intel Xeon).", "HSE06 single point in VASP, 4 runs (173 atoms): 1,449 to 2,208 s each on 16 vCPUs (AMD EPYC, Intel Xeon)."]}